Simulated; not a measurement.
{"formula": "AgSb2", "space_group": "P-3m1", "property": "optical response and colour of a metal", "method": {"name": "r²SCAN+rVV10", "program": "dft", "known_error": "In our tests on 21 metals, its reflectance near 633 nm missed the measured one by 4 percentage points in the median, but by 19 to 28 in copper, TiN and AuAl₂, and in an earlier test by 38 in VN."}, "notes": ["The spectrum is that of independent particles, without local fields or spin–orbit coupling. The free electrons' damping isn't calculated, but taken as 0.1 eV. The transitions between bands are smeared by 0.1 eV, and their lifetimes, which would smooth peaks and dips, are left out.", "A reflectance is a flat surface's at normal incidence, and the colour is that of its mirror reflection in daylight. They and ε are means over polarisations. The film is free-standing and has that mean ε, and the sunlight is AM1.5G. The sphere is far smaller than the wavelength, and a value for a range is a mean over photon energy.", "r²SCAN+rVV10 puts the filled d bands of Ag too high, so any transitions from them begin too low, in a true metal by some tenths of an eV.", "The lowest plasmon is taken as the first energy at which ε₁ rises through zero with an ε₂ under 2, or under 5 if that zero is sharp. The strongest peak of energy loss can lie far higher."], "structure": {"cell": {"a": 4.105, "c": 5.175}, "sites": [["Ag", "1a", 0, 0, 0], ["Sb", "2d", "1/3", "2/3", 0.3256]], "relaxed_in": "r²SCAN+rVV10", "starting_structure": "a calculated one from the Alexandria database"}, "values": {"unscreened_plasma_energy_of_free_electrons_eV": 7.3, "least_unscreened_plasma_energy_over_polarisations_eV": 6.91, "polarisation_of_plasmon_and_onset": "none, as they are those of the mean ε", "lowest_plasmon_eV": 6.43, "interband_onset_eV": null, "reflectance_percent": {"450 nm": 80, "550 nm": 77, "633 nm": 74, "650 nm": 73}, "permittivity_at_633_nm": {"ε1": -22, "ε2": 48}, "interband_ε2": {"0.5 eV": 20, "0.75 eV": 37, "1 eV": 25, "1.25 eV": 36, "1.5 eV": 40, "2 eV": 44, "3 eV": 10, "5 eV": 2.9}, "plasmonic_quality_−ε1/ε2_at_633_nm": 0.45, "colour_CIELAB": {"L*": 90, "a*": -1, "b*": -2, "C*": 2}, "sunlight_absorbed_by_an_opaque_piece_percent": 26, "daylight_through_a_10_nm_film_percent": 9, "width_of_hyperbolic_range_eV": 0.0, "absorption_of_a_small_sphere_in_water_um2_per_um3": {"400 to 700 nm": 6.6, "700 to 1350 nm": 3.5}, "mean_interband_ε2_from_800_to_2500_nm": 33}, "ground_state": {"method": "r²SCAN+rVV10", "program": "dft", "energy_above_hull_meV_per_atom": 119, "magnetic_order": "none"}, "notes_on_the_results": {"notes": ["The free electrons' plasma energy is 7.30 eV (7.5 across c and 6.9 along c). With the transitions between bands, the lowest plasmon lies at 6.43 eV, where the mean ε₁ rises through zero and ε₂, with the free electrons' part, is 2.1. With such a loss a zero counts only if its width is under a fifth of its energy, and this one's width is 0.63 eV. By axis, the lowest plasmons are: 6.44 eV (a zero at 1.46 eV is too damped) across c and 6.42 eV (a zero at 1.63 eV is too damped) along c.", "Up to 8 eV, the mean ε₂ of the transitions between bands has local peaks of 38 at 0.7 eV, 52 at 1.8 eV, 3.8 at 5.3 eV and 4.6 at 6.8 eV. It is already over 1 at 0.3 eV, the lowest energy that is looked at, so no onset is given. A clear window, in which it stays under 1 just above the plasmon, is looked for only where the plasmon lies under 5 eV.", "Between 0.5 and 5 eV, a small sphere of it in water absorbs with its most prominent peak at 4.77 eV, where its cross-section for each volume is 220 μm² per μm³ and ε is −3.8 + 2.2i for the polarisation that absorbs most. The sphere's plasmon needs ε₁ near −3.5 and a small ε₂.", "From 1.64 eV to 1.78 eV, ε₁ is negative for one polarisation and positive for another, and that is the widest of several such stretches. But to count as hyperbolic it has to be larger in size than ε₂ in both, and no such range is 0.05 eV wide. Within that stretch it comes nearest at 1.72 eV, where ε is −4.3 + 50i across c and 2.2 + 45i along c.", "The remaining notes are on the crystal's structure and ground state.", "Another structure of this formula, one built by analogy with a form of AgP₂, in space group P2_1/c, lies 29 meV per atom below the crystal."]}, "run_times": {"this_property": ["r²SCAN+rVV10 single point with independent-particle optics (3 atoms, 972 k-points, 48 bands, k·p interpolation between the k-points): 51 s on 4 vCPUs (Intel Xeon)."]}}